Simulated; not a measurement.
{"formula": "La5Si3", "space_group": "I4/mcm", "property": "relaxed structure and ground state", "method": {"name": "r²SCAN+rVV10", "program": "dft", "in_general": "The crystal is relaxed with density functional theory in a plane-wave PAW code, using r²SCAN+rVV10, with spin. That is r²SCAN, a meta-GGA functional, with the nonlocal rVV10 term for dispersion forces. DFT starts from a learned potential's guess (PET-MAD or PET-OMat) where that lies near the starting structure, and from the starting structure too where the guess goes far. A few collinear magnetic orders are tried wherever a moment survives, and the relaxation keeps the starting symmetry unless such an order lowers it. All this is at 0 K, for perfectly ordered crystals, without zero-point energy, spin–orbit coupling or a Hubbard U."}, "values": {"volume_Å3_per_atom": 27.9, "density_g_per_cm3": 5.79, "formation_energy_eV_per_atom": -0.69, "cohesive_energy_eV_per_atom": 5.14, "band_gap_eV": 0.0, "magnetic_order": "ferromagnetic", "net_spin_moment_μB_per_formula_unit": 0.91, "largest_atomic_spin_moment_μB": 0.34}, "structure": {"cell": {"a": 8.011, "c": 13.914}, "sites": [["La", "4c", 0, 0, 0], ["La", "16l", 0.1789, 0.6789, 0.1478], ["Si", "4a", 0, 0, 0.25], ["Si", "8h", 0.3887, 0.8887, 0]], "relaxed_in": "r²SCAN+rVV10", "starting_structure": "a measured one from the Crystallography Open Database", "before_relaxation": {"space_group": "I4/mcm", "cell": {"a": 7.976, "c": 14.107}, "sites": [["La", "4c", 0, 0, 0], ["La", "16l", 0.1769, 0.6769, 0.1466], ["Si", "4a", 0, 0, 0.25], ["Si", "8h", 0.3865, 0.8865, 0]]}}, "measured": ["Measured at an unlisted temperature: a = 7.976 Å and c = 14.107 Å (Gout et al., Journal of Alloys and Compounds 338, 153, 2002; COD 1531377). The relaxed volume is 0.5% smaller. In the measured cell, the relaxed fractional coordinates put every atom within 0.03 Å of its measured place."], "notes_on_the_results": {"notes": ["Relaxed La₅Si₃: space group I4/mcm, 16 atoms in the primitive cell, 27.90 Å³ per atom, 5.79 g/cm³", "Neighbours: La1 has 6 Si (4 at 3.24 and 2 at 3.48 Å) and 8 La at 3.59 Å. La2 has 5 Si (1 at 3.14, 2 at 3.15 and 2 at 3.27 Å) and 11 La (3 at 3.27 to 3.59 and 8 at 4.04 to 4.16 Å). Si1 has 10 La (8 at 3.27 and 2 at 3.48 Å). Si2 has 1 Si at 2.52 Å and 8 La (2 at 3.14, 4 at 3.15 and 2 at 3.24 Å).", "Formation energy: −0.690 eV per atom, from double hcp La (space group P6_3/mmc) and Si (space group Fd-3m).", "Cohesive energy: 5.14 eV per atom, from free atoms. The elements' own are La 4.23, Si 4.82. The calculated values leave out spin–orbit coupling, which lowers the cohesive energy of this crystal by 0.06 eV per atom, to 5.08. That estimate has only the changes in the elements' own cohesive energies.", "Magnetism: ferromagnetic, with a net moment of 0.91 μB per formula unit (μ₀M = 0.047 T). The moments within atomic spheres, whose radii are about 0.4 of each atom's shortest bond and so grow with it, are La1 0.34, La2 0.05, Si1 −0.04 μB.", "This is the lowest state found from nine collinear starts. On the structure relaxed from parallel spins, rougher runs with fewer k-points give the states these energies in meV per magnetic atom, by the share of La1–La1 pairs that are opposed: parallel, 0; 1/4 at 5.66 Å and none at 6.96 Å, +32; none at 5.66 Å and all at 6.96 Å, +35; half at 5.66 Å and half at 6.96 Å (0.2 μB on La), +43. With each relaxed and with the full k-points, the best other state of short period lies 37 meV per magnetic atom higher. An order that turns over less often, as with two layers up and two down, or unevenly, as with one spin in four, lies closer to parallel spins, at +32 meV per magnetic atom in the rougher runs, but isn't counted as the best other state. The list leaves out the state without moments, which lies at +54. The atoms that count as magnetic here are 1/5 of the La.", "Band gap (r²SCAN+rVV10): none, so it is a metal. The density of states at the Fermi level, averaged over about 0.1 eV, is 0.65 per eV per atom. Its spin polarisation is 40%, in favour of the majority spin."]}, "run_times": {"this_calculation": ["r²SCAN+rVV10 single point, 2 runs (16 atoms): 9 s (75 k-points, light settings) and 50 s (3×3×3 k-mesh, spin-polarised) on 4 vCPUs.", "r²SCAN+rVV10 single point, 10 runs (spin-polarised): from 9 s (16 atoms, 75 k-points, light settings) to 2.4 min (32 atoms, 64 k-points, light settings) on 16 vCPUs, summing to 7.5 min.", "r²SCAN+rVV10 relaxation, 2 runs (spin-polarised, 5 steps): 28 s (16 atoms, 5×5×5 k-mesh) and 3.2 min (32 atoms, 75 k-points) on 16 vCPUs (AMD EPYC).", "r²SCAN+rVV10 single point (16 atoms, 75 k-points, spin-polarised, light settings): 33 s on 16 vCPUs (AMD EPYC).", "r²SCAN+rVV10 single point with band energies (16 atoms, 200 k-points, bands at 59 k-points, spin-polarised): 62 s on 16 vCPUs (Intel Xeon).", "Together these used 3.4 vCPU-hours."]}}